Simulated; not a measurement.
{"formula": "W3Se2S4", "space_group": "P3m1", "property": "band gap under pressure", "method": {"name": "r²SCAN+rVV10, from cells of slightly less and more volume with the shape and atoms relaxed, at 0 K", "program": "dft", "known_error": "In our tests of r²SCAN on nine mostly stiff crystals without moments, the gap's dE/d ln V was on average 1.0 eV from the measured one and its dE/dP 7 meV per GPa, though a soft crystal's error per GPa can be many times that."}, "notes": ["Its molecules, chains or layers are only weakly bound to one another, so the modulus, and any slope per GPa, is rough.", "The slopes leave out spin–orbit coupling, which can change them.", "The remaining notes are on the crystal's structure and ground state.", "With spin–orbit coupling a gap in r²SCAN+rVV10 is usually too narrow, so it needn't be nearer the real one than the gap without."], "caution": "Some of these results are doubtful; see the notes after them.", "structure": {"cell": {"a": 3.21, "c": 19.662}, "sites": [["W", "1a", 0, 0, 0], ["W", "1a", 0, 0, 0.3569], ["W", "1b", "1/3", "2/3", 0.6729], ["Se", "1b", "1/3", "2/3", 0.0864], ["Se", "1b", "1/3", "2/3", 0.9136], ["S", "1a", 0, 0, 0.5941], ["S", "1a", 0, 0, 0.7517], ["S", "1b", "1/3", "2/3", 0.2781], ["S", "1b", "1/3", "2/3", 0.4357]], "relaxed_in": "r²SCAN+rVV10", "starting_structure": "a calculated one from the Alexandria database"}, "values": {"gap_slope_with_pressure_meV_per_GPa": null, "gap_slope_with_log_volume_eV": null, "least_direct_gap_slope_with_log_volume_eV": -1.54, "hydrostatic_bulk_modulus_GPa": 36.3}, "ground_state": {"method": "r²SCAN+rVV10", "program": "dft", "energy_above_hull_meV_per_atom": 20, "band_gap_eV": 1.05, "band_gap_with_spin_orbit_eV": 0.82, "magnetic_order": "none"}, "notes_on_the_results": {"notes": ["With 2% less and more volume (steps of 0.02 in ln V), and the shape and atoms relaxed, the pressure changes by +0.84 and −0.62 GPa, which is a bulk modulus of 36.3 GPa. Each 1% of volume changes a by 0.10% and c by 0.80%.", "The r²SCAN+rVV10 gap changes by −26 meV when squeezed and by −4 meV when stretched. Those make no single slope, as the top of the valence bands moves to another k-point when stretched. The squeezed side alone gives a dE/d ln V of 1.30 eV and the stretched side −0.21, and neither counts as a result.", "The least direct gap changes by +31 meV when squeezed and by −31 meV when stretched, so its dE/d ln V is −1.54 eV and its dE/dP is 42.5 meV per GPa.", "A small strain leads to a lower energy, so the structure may be unstable, and these results are for it with its symmetry kept.", "The remaining notes are on the crystal's structure and ground state.", "At its size, the gap in r²SCAN+rVV10 is typically 20 to 40% too narrow, by our tests, and can be under half the real one."]}, "run_times": {"this_property": ["r²SCAN+rVV10 relaxation in a fixed cell, 5 runs (9 atoms, 288 k-points): from 9 s (1 step) to 23 s (5 steps) on 16 vCPUs (AMD EPYC), summing to 81 s.", "r²SCAN+rVV10 single point with band energies, 3 runs (9 atoms, 98 k-points, bands at 28 k-points): 12 to 13 s each on 4 vCPUs (AMD EPYC), summing to 38 s.", "Together these used 24 vCPU-minutes."]}}